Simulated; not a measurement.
{"formula": "CaMgP2Se6", "space_group": "R3", "property": "infrared spectrum", "method": {"name": "r²SCAN+rVV10, from the harmonic vibrations at Γ and the Born charges, with the response to a field in r²SCAN", "program": "dft", "known_error": "In our tests of r²SCAN on 200 measured infrared and Raman lines of 41 crystals, half of the frequencies were within 1.6% and nine in ten within 7%, soft ones worst, but no intensity was compared with a measurement."}, "notes": ["By symmetry, the optical modes are 9A + 9E, seen in both Raman and infrared spectra.", "Only a few kinds of bond are examined in naming a mode's motion, so it may also stretch others.", "The lines are at their harmonic, transverse frequencies. Stability away from Γ wasn't calculated. Intensities are areas, averaged over directions and for a mole of the formula as it's written. A relative one has the largest as 100. Brackets give the direction of the field that is absorbed. Only the main shares of the kinetic energy are given.", "The remaining notes are on the crystal's structure and ground state.", "The gap in r²SCAN+rVV10 is typically 20 to 30% too narrow, by our tests."], "caution": "Some of these results are doubtful; see the notes after them.", "values": {"infrared_active_lines": 18, "strongest_line_cm-1": 199, "its_intensity_km_per_mol": 943, "total_intensity_km_per_mol": 2142, "highest_polar_longitudinal_frequency_cm-1": 484, "lines": [{"frequency_cm-1": 39, "symmetry": "A (∥ c)", "relative_intensity": 0, "raman_active": true, "kinetic_energy": "Se 81%", "motion": "turns P₂Se₆ groups"}, {"frequency_cm-1": 89, "symmetry": "E (⊥ c)", "relative_intensity": 0, "raman_active": true, "kinetic_energy": "Se 93%", "motion": "turns P₂Se₆ groups"}, {"frequency_cm-1": 103, "symmetry": "A (∥ c)", "relative_intensity": 0, "raman_active": true, "kinetic_energy": "Se 100%", "motion": "bends P₂Se₆ groups"}, {"frequency_cm-1": 106, "symmetry": "E (⊥ c)", "relative_intensity": 0, "raman_active": true, "kinetic_energy": "Se 92%", "motion": "bends P₂Se₆ groups"}, {"frequency_cm-1": 121, "symmetry": "E (⊥ c)", "relative_intensity": 0, "raman_active": true, "kinetic_energy": "Se 93%", "motion": "bends P₂Se₆ groups"}, {"frequency_cm-1": 143, "symmetry": "A (∥ c)", "relative_intensity": 0, "raman_active": true, "kinetic_energy": "Se 81%", "motion": "bends P₂Se₆ groups"}, {"frequency_cm-1": 144, "symmetry": "E (⊥ c)", "relative_intensity": 2, "raman_active": true, "kinetic_energy": "Se 86%", "motion": "bends P₂Se₆ groups"}, {"frequency_cm-1": 146, "symmetry": "A (∥ c)", "relative_intensity": 0, "raman_active": true, "kinetic_energy": "Se 64%, P 20%", "motion": "bends P₂Se₆ groups"}, {"frequency_cm-1": 161, "symmetry": "E (⊥ c)", "relative_intensity": 0, "raman_active": true, "kinetic_energy": "Se 89%", "motion": "bends P₂Se₆ groups"}, {"frequency_cm-1": 199, "symmetry": "E (⊥ c)", "relative_intensity": 100, "raman_active": true, "kinetic_energy": "Ca 56%, Se 24%, Mg 20%"}, {"frequency_cm-1": 200, "symmetry": "A (∥ c)", "relative_intensity": 0, "raman_active": true, "kinetic_energy": "Ca 54%, Se 23%, Mg 22%"}, {"frequency_cm-1": 216, "symmetry": "A (∥ c)", "relative_intensity": 0, "raman_active": true, "kinetic_energy": "Se 97%"}, {"frequency_cm-1": 222, "symmetry": "E (⊥ c)", "relative_intensity": 17, "raman_active": true, "kinetic_energy": "Mg 67%, Ca 20%", "motion": "stretches Mg–Se"}, {"frequency_cm-1": 254, "symmetry": "A (∥ c)", "relative_intensity": 4, "raman_active": true, "kinetic_energy": "Se 44%, Mg 41%", "motion": "stretches Mg–Se"}, {"frequency_cm-1": 329, "symmetry": "A (∥ c)", "relative_intensity": 14, "raman_active": true, "kinetic_energy": "P 53%, Se 27%, Mg 16%", "motion": "stretches P–Se symmetrically"}, {"frequency_cm-1": 437, "symmetry": "E (⊥ c)", "relative_intensity": 84, "raman_active": true, "kinetic_energy": "P 81%, Se 18%", "motion": "stretches P–Se antisymmetrically"}, {"frequency_cm-1": 449, "symmetry": "E (⊥ c)", "relative_intensity": 3, "raman_active": true, "kinetic_energy": "P 85%", "motion": "stretches P–Se antisymmetrically"}, {"frequency_cm-1": 484, "symmetry": "A (∥ c)", "relative_intensity": 0, "raman_active": true, "kinetic_energy": "P 96%", "motion": "stretches P–Se symmetrically"}]}, "structure": {"cell": {"a": 6.579, "c": 20.338}, "sites": [["Ca", "3a", 0, 0, 0], ["Mg", "3a", 0, 0, 0.3408], ["P", "3a", 0, 0, 0.615], ["P", "3a", 0, 0, 0.7251], ["Se", "9b", 0.0044, 0.6327, 0.9175], ["Se", "9b", 0.0228, 0.3397, 0.4236]], "relaxed_in": "r²SCAN+rVV10", "starting_structure": "a calculated one from the Materials Project"}, "ground_state": {"method": "r²SCAN+rVV10", "program": "dft", "energy_above_hull_meV_per_atom": 28, "magnetic_order": "none"}, "notes_on_the_results": {"notes": ["The second strongest line, at 437 cm⁻¹, is 84% as strong as the strongest, so a small error could make them change places.", "The Born charges, as means over directions and each element's atoms, are 2.12 for Ca, 2.13 for Mg, 1.83 for P and −1.32 for Se. A line's dipole needn't follow from the mean Born charges, since their principal values run from 1.26 to 2.55 for Ca, from 1.32 to 2.53 for Mg, from 0.70 to 2.42 for P and from −1.97 to −0.63 for Se."]}, "run_times": {"this_property": ["r²SCAN+rVV10 finite-difference Γ-point phonons with their ground state (10 atoms, 4×4×4 k-mesh): 77 s on 16 vCPUs (AMD EPYC).", "r²SCAN DFPT permittivity and Born charges with their ground state (10 atoms, 4×4×4 k-mesh, further k-points of its own for the field's response): 15 s on 16 vCPUs (AMD EPYC).", "Together these used 25 vCPU-minutes."]}}